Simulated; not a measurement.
{"formula": "Sr3Pd2Au2Sn4", "space_group": "Immm", "property": "electric field gradients and quadrupole couplings", "method": {"name": "r²SCAN", "program": "our DFT code", "known_error": "These runs use's own PAW data, which differ from the ground state's."}, "notes": ["The gradients are for atoms at rest. Vzz is the tensor's principal value of largest size. A coupling is the size of eQVzz/h, for the isotope's tabulated quadrupole moment Q (Stone, IAEA, INDC(NDS)-0833, 2021). A site's number counts its element's sites in the structure's order.", "Spin–orbit coupling is left out, which can move the gradients at and beside Au and Sn. In our tests it moved some heavy elements' by next to nothing, and Bi's in Bi₂Se₃ by over half."], "caution": "Some of these results are doubtful; see the notes after them.", "values": {"sites": {"Sr1": {"Vzz_1e21_V_per_m2": -0.74, "asymmetry": 0.5, "isotope": "87Sr", "quadrupole_coupling_size_MHz": 5.48, "highest_NQR_line_MHz": 0.894}, "Sr2": {"Vzz_1e21_V_per_m2": -1.19, "asymmetry": 0.93, "isotope": "87Sr", "quadrupole_coupling_size_MHz": 8.79, "highest_NQR_line_MHz": 1.36}, "Pd": {"Vzz_1e21_V_per_m2": 4.17, "asymmetry": 0.0, "isotope": "105Pd", "quadrupole_coupling_size_MHz": 66.5, "highest_NQR_line_MHz": 20.0}, "Au": {"Vzz_1e21_V_per_m2": 32.4, "asymmetry": 0.37, "Vzz_axis": "along a", "isotope": "197Au", "quadrupole_coupling_size_MHz": 429, "highest_NQR_line_MHz": 219}, "Sn1": {"Vzz_1e21_V_per_m2": 7.11, "asymmetry": 0.32}, "Sn2": {"Vzz_1e21_V_per_m2": -2.47, "asymmetry": 0.04}}}, "structure": {"cell": {"a": 4.671, "b": 4.743, "c": 26.457}, "sites": [["Sr", "2a", 0, 0, 0], ["Sr", "4j", 0.5, 0, 0.3481], ["Pd", "4i", 0, 0, 0.2498], ["Au", "4j", 0.5, 0, 0.1007], ["Sn", "4i", 0, 0, 0.4469], ["Sn", "4j", 0.5, 0, 0.2032]], "relaxed_in": "r²SCAN", "starting_structure": "a calculated one from the Open Quantum Materials Database"}, "ground_state": {"method": "r²SCAN", "program": "our DFT code", "energy_above_hull_meV_per_atom": 33, "magnetic_order": "none"}, "notes_on_the_results": {"notes": ["By Löwdin's projections in our DFT code, Au's d orbitals hold 9.66 electrons, and dxy + dx²−y² − (dxz + dyz)/2 − dz² is −0.07, with z along the axis of Vzz. These counts move charge from anions to cations, so they compare only between sites with like neighbours, and to about 0.03 electron. A positive imbalance makes Vzz more positive, but uneven p orbitals, which aren't counted, often outweigh it.", "The gradient at Pd is what is left of large parts that cancel. In our repeats of gradients over 0.3 × 10²¹ V/m² that passed our other checks, our DFT code's and VASP's sizes differed by over a quarter at 3 of 36 sites of Pd.", "The gradient at Au is less sure than the known error says. Those of linear gold(I) were 11 to 38% too small, and those of square-planar gold(III) up to 1.9 mm/s off, most of all where the measured one is near zero.", "At Sr1, Sr2, Pd, Sn1 and Sn2, a coarser mesh of k-points may change the gradient by up to a quarter, or by 0.04 × 10²¹ V/m² where it is small.", "Where the asymmetry is near 1, Vzz's sign and axis say little."]}, "run_times": {"this_property": ["Our DFT code, r²SCAN single point with electric field gradients (11 atoms, 675 k-points): 93 s on 4 vCPUs (Intel Xeon).", "Our DFT code, r²SCAN single point with electric field gradients on a coarser k-mesh as a check (11 atoms, 324 k-points): 72 s on 4 vCPUs (Intel Xeon).", "Our DFT code, r²SCAN single point (11 atoms, 324 k-points): 73 s on 4 vCPUs (AMD EPYC).", "Together these used 16 vCPU-minutes."]}}